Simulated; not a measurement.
{"formula": "C22H15Cl2O6P", "space_group": "P1", "property": "electric field gradients and quadrupole couplings", "method": {"name": "r²SCAN+rVV10", "program": "dft", "known_error": "In our tests on 74 crystals, 83 quadrupole couplings of various elements lay typically 10% from the measured ones, and within 25% four times in five, though small ones can be far off."}, "notes": ["The gradients are for atoms at rest. Vzz is the tensor's principal value of largest size. A coupling is the size of eQVzz/h, for the isotope's tabulated quadrupole moment Q (Stone, IAEA, INDC(NDS)-0833, 2021). A site's number counts its element's sites in the structure's order.", "Our tests had no ²H. Where water or a CH₃, NH₃ or NH₄ group turns, a measured coupling is an average, and can be far smaller.", "The remaining notes are on the crystal's structure and ground state.", "In a crystal of molecules, the gap in r²SCAN+rVV10 was typically 35 to 45% narrower than by G₀W₀ in our tests."], "caution": "Some of these results are doubtful; see the notes after them.", "values": {"sites": {"C1": {"Vzz_1e21_V_per_m2": 3.54, "asymmetry": 0.78}, "C2": {"Vzz_1e21_V_per_m2": -5.05, "asymmetry": 0.75}, "C3": {"Vzz_1e21_V_per_m2": -1.92, "asymmetry": 0.92}, "C4": {"Vzz_1e21_V_per_m2": 2.9, "asymmetry": 0.23}, "C5": {"Vzz_1e21_V_per_m2": 3.56, "asymmetry": 0.82}, "C6": {"Vzz_1e21_V_per_m2": 2.01, "asymmetry": 0.53}, "C7": {"Vzz_1e21_V_per_m2": 3.54, "asymmetry": 0.09}, "C8": {"Vzz_1e21_V_per_m2": 3.47, "asymmetry": 0.2}, "C9": {"Vzz_1e21_V_per_m2": 3.45, "asymmetry": 0.01}, "C10": {"Vzz_1e21_V_per_m2": 3.71, "asymmetry": 0.09}, "C11": {"Vzz_1e21_V_per_m2": 3.61, "asymmetry": 0.11}, "C12": {"Vzz_1e21_V_per_m2": 3.31, "asymmetry": 0.17}, "C13": {"Vzz_1e21_V_per_m2": 3.29, "asymmetry": 0.12}, "C14": {"Vzz_1e21_V_per_m2": -3.51, "asymmetry": 0.9}, "C15": {"Vzz_1e21_V_per_m2": 3.42, "asymmetry": 0.03}, "C16": {"Vzz_1e21_V_per_m2": 2.29, "asymmetry": 0.51}, "C17": {"Vzz_1e21_V_per_m2": 3.39, "asymmetry": 0.13}, "C18": {"Vzz_1e21_V_per_m2": 2.21, "asymmetry": 0.73}, "C19": {"Vzz_1e21_V_per_m2": 3.47, "asymmetry": 0.04}, "C20": {"Vzz_1e21_V_per_m2": -2.13, "asymmetry": 0.9}, "C21": {"Vzz_1e21_V_per_m2": 2.25, "asymmetry": 0.55}, "C22": {"Vzz_1e21_V_per_m2": 3.27, "asymmetry": 0.21}, "H1": {"Vzz_1e21_V_per_m2": 2.82, "asymmetry": 0.08, "isotope": "2H", "quadrupole_coupling_size_MHz": 0.195, "highest_NQR_line_MHz": 0.15}, "H2": {"Vzz_1e21_V_per_m2": 2.66, "asymmetry": 0.04, "isotope": "2H", "quadrupole_coupling_size_MHz": 0.184, "highest_NQR_line_MHz": 0.14}, "H3": {"Vzz_1e21_V_per_m2": 2.53, "asymmetry": 0.11, "isotope": "2H", "quadrupole_coupling_size_MHz": 0.175, "highest_NQR_line_MHz": 0.136}, "H4": {"Vzz_1e21_V_per_m2": 2.74, "asymmetry": 0.05, "isotope": "2H", "quadrupole_coupling_size_MHz": 0.189, "highest_NQR_line_MHz": 0.145}, "H5": {"Vzz_1e21_V_per_m2": 2.93, "asymmetry": 0.04, "isotope": "2H", "quadrupole_coupling_size_MHz": 0.203, "highest_NQR_line_MHz": 0.154}, "H6": {"Vzz_1e21_V_per_m2": 2.85, "asymmetry": 0.05, "isotope": "2H", "quadrupole_coupling_size_MHz": 0.197, "highest_NQR_line_MHz": 0.15}, "H7": {"Vzz_1e21_V_per_m2": 2.94, "asymmetry": 0.05, "isotope": "2H", "quadrupole_coupling_size_MHz": 0.203, "highest_NQR_line_MHz": 0.155}, "H8": {"Vzz_1e21_V_per_m2": 2.88, "asymmetry": 0.05, "isotope": "2H", "quadrupole_coupling_size_MHz": 0.199, "highest_NQR_line_MHz": 0.152}, "H9": {"Vzz_1e21_V_per_m2": 2.79, "asymmetry": 0.04, "isotope": "2H", "quadrupole_coupling_size_MHz": 0.193, "highest_NQR_line_MHz": 0.147}, "H10": {"Vzz_1e21_V_per_m2": 2.87, "asymmetry": 0.05, "isotope": "2H", "quadrupole_coupling_size_MHz": 0.198, "highest_NQR_line_MHz": 0.151}, "H11": {"Vzz_1e21_V_per_m2": 2.86, "asymmetry": 0.05, "isotope": "2H", "quadrupole_coupling_size_MHz": 0.197, "highest_NQR_line_MHz": 0.151}, "H12": {"Vzz_1e21_V_per_m2": 2.88, "asymmetry": 0.05, "isotope": "2H", "quadrupole_coupling_size_MHz": 0.199, "highest_NQR_line_MHz": 0.152}, "H13": {"Vzz_1e21_V_per_m2": 2.87, "asymmetry": 0.05, "isotope": "2H", "quadrupole_coupling_size_MHz": 0.198, "highest_NQR_line_MHz": 0.151}, "H14": {"Vzz_1e21_V_per_m2": 2.89, "asymmetry": 0.05, "isotope": "2H", "quadrupole_coupling_size_MHz": 0.2, "highest_NQR_line_MHz": 0.152}, "H15": {"Vzz_1e21_V_per_m2": 2.69, "asymmetry": 0.06, "isotope": "2H", "quadrupole_coupling_size_MHz": 0.186, "highest_NQR_line_MHz": 0.142}, "P": {"Vzz_1e21_V_per_m2": 10.5, "asymmetry": 0.25}, "O1": {"Vzz_1e21_V_per_m2": -13.8, "asymmetry": 0.1, "isotope": "17O", "quadrupole_coupling_size_MHz": 8.52, "highest_NQR_line_MHz": 2.55}, "O2": {"Vzz_1e21_V_per_m2": 11.7, "asymmetry": 0.09, "isotope": "17O", "quadrupole_coupling_size_MHz": 7.24, "highest_NQR_line_MHz": 2.17}, "O3": {"Vzz_1e21_V_per_m2": -13.6, "asymmetry": 0.33, "isotope": "17O", "quadrupole_coupling_size_MHz": 8.44, "highest_NQR_line_MHz": 2.48}, "O4": {"Vzz_1e21_V_per_m2": 12.7, "asymmetry": 0.18, "isotope": "17O", "quadrupole_coupling_size_MHz": 7.86, "highest_NQR_line_MHz": 2.34}, "O5": {"Vzz_1e21_V_per_m2": -14.8, "asymmetry": 0.01, "isotope": "17O", "quadrupole_coupling_size_MHz": 9.15, "highest_NQR_line_MHz": 2.75}, "O6": {"Vzz_1e21_V_per_m2": 12.2, "asymmetry": 0.21, "isotope": "17O", "quadrupole_coupling_size_MHz": 7.55, "highest_NQR_line_MHz": 2.25}, "Cl1": {"Vzz_1e21_V_per_m2": 35.9, "asymmetry": 0.08, "Vzz_axis": "towards a neighbouring C", "isotope": "35Cl", "quadrupole_coupling_size_MHz": 70.8, "highest_NQR_line_MHz": 35.4}, "Cl2": {"Vzz_1e21_V_per_m2": 35.8, "asymmetry": 0.06, "Vzz_axis": "towards a neighbouring C", "isotope": "35Cl", "quadrupole_coupling_size_MHz": 70.6, "highest_NQR_line_MHz": 35.3}}}, "structure": {"cell": {"a": 7.817, "b": 8.312, "c": 9.404, "alpha": 97.98, "beta": 110.21, "gamma": 111.32}, "sites": [["C", "1a", 0, 0, 0], ["C", "1a", 0.0001, 0.6453, 0.2061], ["C", "1a", 0.0702, 0.2239, 0.7336], ["C", "1a", 0.1172, 0.358, 0.8674], ["C", "1a", 0.1284, 0.1356, 0.4945], ["C", "1a", 0.168, 0.2722, 0.6354], ["C", "1a", 0.2582, 0.5357, 0.9032], ["C", "1a", 0.3094, 0.451, 0.6723], ["C", "1a", 0.3547, 0.5819, 0.8055], ["C", "1a", 0.45, 0.0469, 0.8492], ["C", "1a", 0.533, 0.0388, 0.0035], ["C", "1a", 0.5428, 0.0376, 0.748], ["C", "1a", 0.5673, 0.5421, 0.3384], ["C", "1a", 0.5999, 0.8625, 0.398], ["C", "1a", 0.6339, 0.4199, 0.3954], ["C", "1a", 0.6499, 0.7158, 0.4399], ["C", "1a", 0.7143, 0.0238, 0.061], ["C", "1a", 0.7221, 0.02, 0.8046], ["C", "1a", 0.7801, 0.4721, 0.5509], ["C", "1a", 0.7971, 0.7686, 0.5952], ["C", "1a", 0.8077, 0.015, 0.9604], ["C", "1a", 0.8636, 0.6467, 0.6525], ["H", "1a", 0.0421, 0.3266, 0.9445], ["H", "1a", 0.1292, 0.7441, 0.1972], ["H", "1a", 0.1559, 0.1112, 0.2978], ["H", "1a", 0.2937, 0.6374, 1.0084], ["H", "1a", 0.3092, 0.0586, 0.8069], ["H", "1a", 0.3841, 0.4849, 0.5954], ["H", "1a", 0.4659, 0.7192, 0.8334], ["H", "1a", 0.4535, 0.5045, 0.2182], ["H", "1a", 0.4537, 0.0405, 0.0778], ["H", "1a", 0.4758, 0.0424, 0.6278], ["H", "1a", 0.5715, 0.2828, 0.3196], ["H", "1a", 0.7797, 0.0159, 0.1803], ["H", "1a", 0.8304, 0.3752, 0.5933], ["H", "1a", 0.9779, 0.6855, 0.7723], ["H", "1a", 0.9546, 0.7061, 0.2873], ["P", "1a", 0.8689, 0, 0.6974], ["O", "1a", 0.0427, 0.9728, 0.4733], ["O", "1a", 0.0434, 0.9859, 0.8773], ["O", "1a", 0.1137, 0.0021, 0.1293], ["O", "1a", 0.1955, 0.207, 0.3966], ["O", "1a", 0.4804, 0.8556, 0.2715], ["O", "1a", 0.7084, 0.0152, 0.5221], ["Cl", "1a", 0.0702, 0.4815, 0.2775], ["Cl", "1a", 0.7915, 0.5471, 0.0136]], "relaxed_in": "r²SCAN+rVV10", "starting_structure": "a measured one from the Crystallography Open Database"}, "ground_state": {"method": "r²SCAN+rVV10", "program": "dft", "energy_above_hull_meV_per_atom": 253, "magnetic_order": "none"}, "notes_on_the_results": {"notes": ["By Löwdin's projections, Cl1's p orbital along the axis of Vzz holds 1.26 electrons, and the two across it 1.95 each on average; Cl2's p orbital along the axis of Vzz holds 1.28 electrons, and the two across it 1.96 each on average. These counts move charge from anions to cations, so they compare only between sites with like neighbours, and to about 0.03 electron. In our tests such counts followed large changes of a gradient, but not always those of about 10%.", "Where the asymmetry is near 1, Vzz's sign and axis say little.", "The remaining notes are on the crystal's structure and ground state.", "Its volume ends 5% smaller than in the measured structure from which it began. The calculation leaves out thermal and zero-point expansion."]}, "run_times": {"this_property": ["r²SCAN+rVV10 single point with electric field gradients (46 atoms, 80 k-points): 31 s on 16 vCPUs (AMD EPYC).", "r²SCAN+rVV10 single point (46 atoms, 80 k-points): 41 s on 16 vCPUs (AMD EPYC).", "Together these used 19 vCPU-minutes."]}}